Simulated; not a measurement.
{"formula": "BaSrMgSbAs", "space_group": "Cmc2_1", "property": "effective masses", "method": {"name": "r²SCAN+rVV10 without spin–orbit coupling or phonons, as the bare bands' conductivity masses, averaged over each edge's carriers at 300 K", "program": "The DFT code and BoltzTraP2 26.3.1", "known_error": "In our tests against HSE06 with spin–orbit coupling, r²SCAN's mean masses were 8% off for the electrons of 12 semiconductors and 13% off for the holes of nine, which were mostly too light."}, "notes": ["A carrier's mass is the harmonic mean over directions.", "The distance to the next band is the least at one k-point, among the states within 0.1 eV of the edge.", "Spin–orbit coupling on its heavy atoms can change the masses markedly.", "Coordinates of k are in the reciprocal axes of the conventional cell.", "The remaining notes are on the crystal's structure and ground state.", "The gap in r²SCAN+rVV10 is typically 20 to 30% too narrow, by our tests.", "With spin–orbit coupling a gap in r²SCAN+rVV10 is usually too narrow, so it needn't be nearer the real one than the gap without."], "structure": {"cell": {"a": 4.671, "b": 17.313, "c": 8.211}, "sites": [["Ba", "4a", 0, 0.039, 0], ["Sr", "4a", 0, 0.196, 0.322], ["Mg", "4a", 0, 0.4071, 0.1365], ["Sb", "4a", 0, 0.1774, 0.7143], ["As", "4a", 0, 0.4429, 0.8014]], "relaxed_in": "r²SCAN+rVV10", "starting_structure": "a calculated one from the Open Quantum Materials Database"}, "values": {"electron_mass_mₑ": 0.46, "electron_masses_by_direction_mₑ": {"along a": 0.23, "along c": 0.82, "along b": 0.92}, "electron_density_of_states_mass_mₑ": 0.54, "effective_density_of_conduction_states_at_300_K_per_cm3": 1e+19, "conduction_bottom_at": "zone-boundary point k = (0, 1, 0)", "distance_to_the_next_conduction_band_eV": 0.66, "hole_mass_mₑ": 0.73, "hole_masses_by_direction_mₑ": {"along a": 0.52, "along b": 0.66, "along c": 1.5}, "hole_density_of_states_mass_mₑ": 1.0, "effective_density_of_valence_states_at_300_K_per_cm3": 2.5e+19, "valence_top_at": "Γ", "distance_to_the_next_valence_band_eV": 0.0}, "ground_state": {"method": "r²SCAN+rVV10", "program": "dft", "energy_above_hull_meV_per_atom": 80, "magnetic_order": "none"}, "run_times": {"this_property": ["r²SCAN+rVV10 single point with band energies (10 atoms, 36 k-points, bands at 37 k-points): 37 s on 4 vCPUs (Intel Xeon).", "r²SCAN+rVV10 single point with band energies, 5 runs (10 atoms, 36 k-points): from 14 s (bands at 162 k-points) to 36 s (bands at 320 k-points) on 16 vCPUs (Intel Xeon), summing to 2.3 min.", "BoltzTraP2, band interpolation and Boltzmann transport (10 atoms, 6 bands, 555 irreducible k-points): 12 s on 4 vCPUs (Intel Xeon).", "Together these used 40 vCPU-minutes."]}}